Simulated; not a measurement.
{"formula": "Cu5As", "space_group": "P-62m", "property": "plasma frequency and Fermi velocity", "method": {"name": "r²SCAN", "program": "The DFT code and BoltzTraP2 26.3.1", "known_error": "In our tests on 28 metals, its plasma frequencies missed the measured ones by 13% in the median and were mostly too high, most of all in the magnets Fe and FeSn, at 1.7 and 2.6 times the measured."}, "notes": ["BoltzTraP2 interpolated the bands from 243 irreducible k-points. The sums over the Fermi surface are at 300 K, without spin–orbit coupling. The plasma frequency is Drude's, unscreened. All electrons are taken to have one mean free path λ, which isn't calculated. Correlations that make electrons heavier are left out."], "caution": "The crystal's structure or ground state is in some doubt; see the notes after the results.", "values": {"plasma_frequency_eV": 6.09, "rms_fermi_velocity_1e5_m_per_s": 7.04, "resistivity_times_mean_free_path_1e-16_ohm_m2": 10.0, "lowest_plasma_frequency_eV": 5.64, "highest_plasma_frequency_eV": 6.89, "resistivity_times_mean_free_path_along_best_axis_1e-16_ohm_m2": 8.69, "resistivity_times_mean_free_path_along_worst_axis_1e-16_ohm_m2": 10.8}, "structure": {"cell": {"a": 4.532, "c": 4.143}, "sites": [["Cu", "2c", "1/3", "2/3", 0], ["Cu", "3g", 0.3372, 0, 0.5], ["As", "1a", 0, 0, 0]], "relaxed_in": "r²SCAN", "starting_structure": "a calculated one from the Alexandria database"}, "ground_state": {"method": "r²SCAN", "program": "dft", "energy_above_hull_meV_per_atom": 47, "magnetic_order": "none"}, "notes_on_the_results": {"notes": ["The plasma frequency is 5.64 eV in the ab plane and 6.89 along c, with a root mean square of 6.09. On their own k-mesh, these sums have 0.35 states per eV and atom at the Fermi level.", "The resistivity times λ is 10.8 × 10⁻¹⁶ Ω m² in the ab plane and 8.69 along c, with a harmonic mean of 10.0.", "The remaining notes are on the crystal's structure and ground state.", "Another structure of this formula, one from Alexandria in space group Cmmm, lies 13 meV per atom below the crystal."]}, "run_times": {"this_property": ["r²SCAN single point with band energies, 3 runs (6 atoms, 810 k-points): from 19 s (bands at 84 k-points) to 38 s (bands at 320 k-points) on 4 vCPUs (Intel Xeon), summing to 91 s.", "BoltzTraP2, band interpolation and Boltzmann transport, 2 runs (6 atoms, 4 bands): 8 s (84 irreducible k-points) and 12 s (243 irreducible k-points) on 4 vCPUs (AMD EPYC).", "Together these used 7.4 vCPU-minutes."]}}